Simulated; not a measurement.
{"material": "A free film of anatase (I4₁/amd) TiO2 with (100) faces, 8 layers of cations thick, in a 2×1 cell, at its crystal's own lattice, with 7 × (H2O taken up) on each face of the cell", "series": ["A free film of anatase (I4₁/amd) TiO2 with (100) faces, 8 layers of cations thick, in a 2×1 cell, at its crystal's own lattice, with n × (H2O taken up) on each face of the cell. What changes is the number n.", "A free film of anatase (I4₁/amd) TiO2 with (100) faces, 8 layers of cations thick, in a 2×1 cell, at its crystal's own lattice, with both faces ended alike. What changes is the ending."], "method": "Plane-wave PAW DFT in VASP 6.6.1, with static nuclei and a 600 eV cutoff, on a neutral periodic film of Ti32O78H28 with 14 Å of vacuum and a dipole correction. It was cut from the crystal's r²SCAN+rVV10 structure (indexed on a cell of 3.775, 3.775 and 9.530 Å at 90.0°, 90.0° and 90.0°), with a face of 7.549 × 9.530 Å at 90.0°. Energies are on a 2×1 k-mesh that is shifted off Γ. Levels are on a 2×2 one with Γ, which can miss a band's edge, and so are HSE06's energies, as differences from r²SCAN+rVV10's. One-shot HSE06 is HSE06's energy and levels on r²SCAN+rVV10's orbitals, without self-consistency. There is no vibrational energy, substrate or electrode. The learned potential PET-MAD, with an electrostatic term of ours, relaxed 926 arrangements of a face on 1 cut of the crystal, with the inside held, and then 48 whole films. It also relaxed 2 starts made from the forms that like films take at another thickness or strain, in a smaller cell or in a like compound. With steps from PET-MAD, r²SCAN+rVV10 relaxed 8 structures, and this is the lowest that keeps the phase. The others ended +0.01, +0.28, +0.32, +0.35, +0.35, +0.44 and +0.48 eV from it. No larger cell was searched, and no other phase unless this film or a like one fell into it. Its cations were cut only as they can be in the face's smallest cell. Every atom was free, with no symmetry. The other functionals' values are single points on that structure and on its crystal's. By our own marks, a film keeps its phase if at most a twentieth of its middle layers' bonds break, as few are new, and as vectors they lie within 0.35 Å of the crystal's on average. A bond that moves by over 1.2 Å counts as broken.", "known_errors": ["r²SCAN+rVV10's adsorption energies of water, with no vibrations, against 10 heats measured on oxides' powders: 39% off on average (our mark is 25%), and 10 are too large in size; the changes between them are 59% off (mark 50%), and 26 of 33 go the right way. This missed our marks.", "r²SCAN+rVV10's adsorption energies of water and ammonia, with no vibrations, against 6 from thermal desorption off single faces of TiO2 and MgO: 24% off on average (our mark is 25%), and 5 are too large in size; the changes between them are 40% off (mark 50%), and 6 of 6 go the right way. This met our marks.", "r²SCAN+rVV10's surface energies with water, against 7 measured on powders: 62% off on average (our mark is 25%), and 0 are too large in size; the changes between them are 92% off (mark 50%), and 13 of 17 go the right way. This missed our marks.", "The crystals' ionisation energies in HSE06, one-shot or self-consistent, against 9 from photoemission on oxides and GaN: 7% off on average (our mark is 10%), and 3 are too large in size; the changes between them are 71% off (mark 50%), and 24 of 27 go the right way. This missed our marks.", "A search with twice the effort, from another seed, found a lower form, by over 0.02 J/m², in 3 of 34 films with an ending or moved ions that keep their phase. The largest gain was 0.09 J/m², or 8% of their mean surface energy.", "The records give the forms so found, but a film with no such start may have missed as much.", "With hydrogen on the faces, the levels depend on which of several nearly tied arrangements is lowest. In 33 of our first 94 watered films with several forms, those within 0.1 eV of each other differed by over 0.5 eV in the vacuum's step, and by up to 1.9 eV, or 30% of an ionisation energy.", "In PBEsol, Quantum ESPRESSO's energies for each area differ from VASP's by 1.1% on average, in 82 of our bare films.", "On average over the 83 of our bare TiO2 films that had both, one-shot HSE06 differs from self-consistent HSE06 by 1.2% in the energy for each area, -0.04 eV (-0.4%) in the ionisation energy and +0.40 eV (+10.1%) in the gap.", "All these functionals put the anatase, brookite and α-PbO₂-type crystals under rutile, but calorimetry has the first two 27 and 7 meV per cation over it (Ranade et al., 2002), so comparisons of TiO2's phases are biased against rutile."], "doubts": ["Some of these results are doubtful; see the notes after them."], "thickness_at_the_crystal's_density_nm": 1.51, "r²SCAN+rVV10_phase": "Of the 120 bonds that its middle has as cut, it has broken 0, and it has made 0 new. As vectors they lie 0.05 Å from the crystal's. The coordination there is 6.0. So it keeps its phase.", "energies": {"about": "The film's energy over that of its crystal and the gases, for the area of its two faces, so it's their mean. The cell takes up 14 H2O, as free molecules at 0 K.", "surface_energy_J_per_m2": {"r²SCAN+rVV10": -0.586, "r²SCAN": -0.571, "PBEsol": -0.688, "LDA": -1.046, "one-shot HSE06": -0.448}, "the_compound's_usual_phase": "rutile (P4₂/mnm)", "the_film's_energy_over_that_phase's_crystal_and_the_gases_meV_per_cation": {"r²SCAN+rVV10": -168.8, "r²SCAN": -202.8, "PBEsol": -256.6, "LDA": -329.3, "one-shot HSE06": -216.1}, "its_own_crystal's_part_of_that_meV_per_cation": {"r²SCAN+rVV10": -4.3, "r²SCAN": -42.5, "PBEsol": -63.4, "LDA": -35.8, "one-shot HSE06": -90.5}, "coverage": "9.73 × (H2O taken up) per nm²", "energy_of_the_change_from_the_bare_film_eV": {"for": "each (H2O taken up)", "r²SCAN+rVV10": -0.998, "r²SCAN": -0.869, "PBEsol": -0.886, "LDA": -1.252, "one-shot HSE06": -0.729, "methods_agree_on_the_sign": "yes"}}, "r²SCAN+rVV10_stress": {"about": "The film's stress beyond its crystal's, as the mean of its two faces. It's positive where a face would shrink, and x is along the cell's first axis.", "surface_stress_N_per_m": {"xx": 0.52, "yy": 0.44, "xy": -0.02}}, "levels_eV": {"the_top's_vacuum_over_the_bottom's": {"r²SCAN+rVV10": 0.04, "r²SCAN": 0.04, "PBEsol": 0.04, "LDA": 0.04}, "about_the_edges": "Against the vacuum beside each face. The film's own edges are its last filled and first empty levels, wherever in the film they lie. The crystal's edges are those of the bulk, placed by the mean potential at the middle layers' cations, so they leave out surface states and confinement.", "the_film's_own_edges": {"r²SCAN+rVV10": {"top": {"ionisation_energy": 7.29, "electron_affinity": 4.59}, "bottom": {"ionisation_energy": 7.25, "electron_affinity": 4.56}, "gap": 2.69}, "one-shot HSE06": {"top": {"ionisation_energy": 7.99, "electron_affinity": 3.77}, "bottom": {"ionisation_energy": 7.95, "electron_affinity": 3.73}, "gap": 4.22}}, "the_crystal's_edges": {"r²SCAN+rVV10": {"top": {"ionisation_energy": 7.33, "electron_affinity": 4.78}, "bottom": {"ionisation_energy": 7.3, "electron_affinity": 4.75}, "gap": 2.55}, "one-shot HSE06": {"top": {"ionisation_energy": 8.03, "electron_affinity": 3.97}, "bottom": {"ionisation_energy": 7.99, "electron_affinity": 3.93}, "gap": 4.06}}, "change_in_the_crystal's_ionisation_energy_from_the_bare_film_as_the_faces'_mean": {"r²SCAN+rVV10": -0.1, "one-shot HSE06": -0.09, "methods_agree_on_the_sign": "yes"}}, "r²SCAN+rVV10_structure": {"about": "Coordinations are Hoppe's effective ones, with their weighted bond lengths. An anion's charge is Bader's, with its hydrogens'. A face's anions are those down to 1.2 Å under its outer layer of cations.", "space_group_within_0.05_A": "P1", "its_cut_leaves_two_like_faces": true, "the_crystal": {"coordination": 6.0, "bond_A": 1.945, "bader_charge_e": 2.36, "anions": ["8 O on 3 cations at 1.95 Å, -1.18 e"]}, "layers_of_cations_from_the_top": {"coordination": [5.7, 5.9, 5.9, 6.0, 6.0, 5.9, 5.9, 5.7], "bond_A": [1.939, 1.95, 1.943, 1.945, 1.945, 1.944, 1.951, 1.937], "bader_charge_e": [2.36, 2.35, 2.36, 2.36, 2.36, 2.36, 2.36, 2.36]}, "spacings_between_them_A": [1.852, 1.918, 1.871, 1.902, 1.874, 1.911, 1.868], "their_changes_from_the_crystal's_percent": [-1.9, 1.6, -0.9, 0.8, -0.7, 1.2, -1.0], "each_face's_anions_and_any_foreign_ones_inside": {"top": ["2 O on 2 cations at 1.89 Å, -1.16 e", "4 O on 3 cations at 1.96 Å, -1.19 e", "2 OH on 1 cation at 1.91 Å, -0.60 e", "2 OH on 2 cations at 1.98 Å, -0.61 e", "3 OH2 on 0 cations, +0.02 e", "2 OH2 on 1 cation at 2.18 Å, +0.02 e"], "bottom": ["2 O on 2 cations at 1.89 Å, -1.16 e", "4 O on 3 cations at 1.96 Å, -1.19 e", "2 OH on 1 cation at 1.90 Å, -0.60 e", "2 OH on 2 cations at 1.98 Å, -0.61 e", "3 OH2 on 0 cations, +0.02 e", "2 OH2 on 1 cation at 2.16 Å, +0.02 e"]}, "cell_A": [[7.549, 0.0, 0.0], [0.0, 9.53, 0.0], [0.0, 0.0, 34.1]], "fractional_positions": {"O": "0.9788 0.3939 0.7950; 0.2448 0.5475 0.7560; 0.7276 0.5093 0.7543; 0.5039 0.7510 0.7509; 0.0124 0.7577 0.7506; 0.4978 0.1692 0.7398; 0.9986 0.1789 0.7391; 0.9988 0.5419 0.6971; 0.2491 0.3075 0.6956; 0.4974 0.5431 0.6955; 0.7511 0.3044 0.6952; 0.4993 0.9570 0.6942; 0.9970 0.9573 0.6940; 0.7496 0.7114 0.6909; 0.2492 0.7141 0.6892; 0.4993 0.2135 0.6414; 0.9998 0.2131 0.6413; 0.7494 0.4659 0.6384; 0.2495 0.0486 0.6384; 0.2471 0.4662 0.6382; 0.9979 0.7995 0.6381; 0.5029 0.7992 0.6381; 0.7494 0.0488 0.6379; 0.2497 0.2964 0.5841; 0.7498 0.2964 0.5840; 0.2495 0.7119 0.5832; 0.4992 0.5458 0.5832; 0.9993 0.5461 0.5829; 0.7495 0.7118 0.5827; 0.4981 0.9632 0.5827; 0.0003 0.9634 0.5826; 0.4995 0.2105 0.5285; 0.9994 0.2106 0.5285; 0.4990 0.7943 0.5280; 0.0001 0.7944 0.5279; 0.7491 0.4598 0.5276; 0.2493 0.4599 0.5276; 0.7495 0.0444 0.5274; 0.2493 0.0446 0.5270; 0.2498 0.2915 0.4730; 0.7495 0.7066 0.4730; 0.7492 0.2915 0.4729; 0.2494 0.7069 0.4727; 0.5002 0.9566 0.4722; 0.9995 0.5407 0.4720; 0.9985 0.9566 0.4720; 0.4993 0.5406 0.4720; 0.9994 0.2043 0.4179; 0.4996 0.2045 0.4176; 0.5004 0.7872 0.4175; 0.2493 0.0386 0.4174; 0.9984 0.7877 0.4171; 0.7496 0.0385 0.4165; 0.2490 0.4541 0.4165; 0.7499 0.4547 0.4164; 0.7506 0.2848 0.3626; 0.2486 0.2833 0.3624; 0.2489 0.7013 0.3621; 0.4956 0.9505 0.3618; 0.7497 0.7022 0.3618; 0.0031 0.9520 0.3615; 0.4994 0.5367 0.3594; 0.9995 0.5375 0.3589; 0.7497 0.0333 0.3090; 0.2528 0.0361 0.3066; 0.4988 0.7901 0.3062; 0.9999 0.2055 0.3061; 0.5019 0.2086 0.3059; 0.2513 0.4437 0.3055; 0.0001 0.7939 0.3052; 0.7500 0.4431 0.3050; 0.0075 0.5701 0.2614; 0.4903 0.5693 0.2600; 0.5153 0.9921 0.2485; 0.9997 0.0091 0.2481; 0.2419 0.2344 0.2463; 0.7498 0.2176 0.2457; 0.2416 0.4618 0.2050", "H": "0.0914 0.4373 0.7886; 0.9845 0.3033 0.7817; 0.8267 0.4749 0.7717; 0.5127 0.8369 0.7656; 0.0398 0.8433 0.7642; 0.6866 0.6015 0.7626; 0.3550 0.5981 0.7616; 0.1549 0.6248 0.7575; 0.5991 0.2205 0.7291; 0.3992 0.2209 0.7279; 0.0999 0.2236 0.7257; 0.8988 0.2224 0.7248; 0.4990 0.0363 0.7144; 0.9978 0.0327 0.7144; 0.0011 0.7163 0.2854; 0.4996 0.7170 0.2852; 0.0996 0.5238 0.2776; 0.4010 0.5236 0.2770; 0.9004 0.5238 0.2714; 0.5985 0.5235 0.2692; 0.8457 0.1483 0.2416; 0.6436 0.1613 0.2402; 0.1576 0.1630 0.2378; 0.4062 0.9826 0.2341; 0.9580 0.9307 0.2329; 0.2363 0.3195 0.2285; 0.1424 0.5120 0.2166; 0.3460 0.5079 0.2157", "Ti": "0.9959 0.7517 0.6950; 0.4967 0.7527 0.6948; 0.7478 0.5007 0.6925; 0.2486 0.5031 0.6914; 0.2497 0.2563 0.6413; 0.7496 0.2564 0.6411; 0.5002 0.0040 0.6372; 0.9998 0.0041 0.6369; 0.9994 0.7536 0.5840; 0.4996 0.7540 0.5840; 0.7492 0.5039 0.5820; 0.2494 0.5041 0.5817; 0.7494 0.2526 0.5295; 0.2495 0.2520 0.5295; 0.9994 0.0024 0.5266; 0.4996 0.0023 0.5265; 0.4994 0.7494 0.4735; 0.9993 0.7488 0.4734; 0.2495 0.4989 0.4711; 0.7492 0.4991 0.4710; 0.7494 0.2467 0.4188; 0.2496 0.2459 0.4188; 0.9994 0.9969 0.4161; 0.4996 0.9964 0.4155; 0.4984 0.7466 0.3632; 0.9990 0.7468 0.3628; 0.2492 0.4936 0.3598; 0.7491 0.4945 0.3593; 0.7501 0.2491 0.3091; 0.2541 0.2469 0.3087; 0.0050 0.9989 0.3050; 0.5076 0.9947 0.3031"}}, "notes_on_the_results": {"doubts": ["Some of its molecules are on no cation, and can turn at little cost, so its levels and the vacuum's step are those of just one of many nearly tied arrangements."]}, "run_times": ["a crystal's r²SCAN+rVV10 relaxation in VASP, with steps from PET-MAD, 2 runs (6 atoms): 218 to 370 s each on 8 vCPUs (AMD EPYC, Intel Xeon).", "a search of the faces with the learned potential PET-MAD, 5 runs (48 to 138 atoms): 170 to 1,475 s each on 16 vCPUs (Intel Xeon).", "a film's r²SCAN+rVV10 relaxation in VASP, with steps from PET-MAD (48 atoms): 878 s on 16 vCPUs (AMD EPYC).", "a film's r²SCAN+rVV10 relaxation in VASP, with steps from PET-MAD, 12 runs (138 atoms): 1,347 to 4,730 s each on 32 vCPUs (AMD EPYC, Intel Xeon).", "relaxations with the learned potential PET-MAD, 2 runs (138 atoms): 62 to 77 s each on 8 vCPUs (Intel Xeon).", "a film's single points in VASP, in r²SCAN+rVV10, r²SCAN, PBEsol and the LDA, with Bader's charges by critic2 (138 atoms): 6,312 s on 32 vCPUs (AMD EPYC).", "a film's one-shot HSE06 single point in VASP, after one in r²SCAN+rVV10 (138 atoms): 8,067 s on 32 vCPUs (Intel Xeon).", "a crystal's single points in VASP, in r²SCAN+rVV10, r²SCAN, PBEsol and the LDA, with Bader's charges by critic2, 4 runs (6 to 12 atoms): 139 to 361 s each on 8 vCPUs (AMD EPYC).", "a crystal's one-shot HSE06 single point in VASP, after one in r²SCAN+rVV10 (12 atoms): 344 s on 16 vCPUs (AMD EPYC).", "a crystal's one-shot HSE06 single point in VASP, after one in r²SCAN+rVV10, 3 runs (6 atoms): 133 to 351 s each on 8 vCPUs (AMD EPYC).", "a film's single points in VASP, in r²SCAN+rVV10, r²SCAN, PBEsol and the LDA, with Bader's charges by critic2 (48 atoms): 1,056 s on 16 vCPUs (AMD EPYC).", "a film's one-shot HSE06 single point in VASP, after one in r²SCAN+rVV10 (48 atoms): 1,343 s on 16 vCPUs (Intel Xeon).", "a molecule's r²SCAN+rVV10 relaxation in VASP, and its single points in the other functionals (3 atoms): 457 s on 16 vCPUs (AMD EPYC)."]}